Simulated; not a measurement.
{"formula": "TmRuB2", "space_group": "Pnma", "property": "surface energy and work function", "of": {"face": "(1 0 0)", "termination": "Ru, with 2 B at 0.28 Å beneath it as cut"}, "method": {"name": "r²SCAN on a slab", "program": "our DFT code", "known_error": "In our r²SCAN tests, work functions were 0.2 eV too low on average and up to 0.7 (37 faces of 16 crystals), and five elements' mean surface energies within 21% of measurement; compounds' are untested."}, "notes": ["The surface stress is rough: in our test on one face of a metal, it went from 0.8 to 1.9 N/m with the mesh and the thickness.", "The cut breaks 24.2 Tm–B (2.58 to 2.92 Å), 18.2 Tm–Ru (2.90 to 3.18 Å), 12.1 Ru–B (2.24 Å), 6.1 Ru–Ru (3.03 Å) and 6.1 Tm–Tm (3.10 Å) bonds per nm², for the two new faces together.", "The slab is bare and stoichiometric. A learned potential (PET-OMat) chose its cut and starting positions, from which r²SCAN relaxed it. A reconstruction may have been missed, and no other thickness was tried.", "The remaining notes are on the crystal's structure and ground state.", "Tm is calculated as trivalent, with its 4f electrons held in the core, so their moment and levels are left out. Its PAW file is pslibrary's, regenerated with an added f projector that was set by agreement with VASP."], "values": {"surface_energy_J_per_m2": 2.47, "work_function_eV": 4.2, "tensile_surface_stress_averaged_over_directions_N_per_m": 0.3, "outer_atoms_move_out_from_slab_middle_A": {"Ru": -0.16}}, "structure": {"cell": {"a": 5.82, "b": 5.253, "c": 6.292}, "sites": [["Tm", "4c", 0.0101, 0.25, 0.1651], ["Ru", "4c", 0.1815, 0.25, 0.6818], ["B", "8d", 0.134, 0.5835, 0.4626]], "relaxed_in": "r²SCAN", "starting_structure": "a calculated one from the Materials Project", "slab": {"atoms": 32, "thickness_A": 11.6, "surface_cell": {"a": 5.25, "b": 6.29, "gamma": 90.0}}}, "ground_state": {"method": "r²SCAN", "program": "our DFT code", "energy_above_hull_meV_per_atom": 0, "magnetic_order_without_4f_moments": "none"}, "notes_on_the_results": {"notes": ["Another cut of this face gives 2.56 J/m²."]}, "run_times": {"this_property": ["The learned potential PET-OMat, first guess at the structure, which DFT may not use (16 atoms): 7 s on 4 vCPUs (Intel Xeon).", "The learned potential PET-OMat, screening and relaxations of candidate slabs, 3 runs (at most 112 atoms): from 52 s (1 face) to 3.5 min (14 faces) on 16 vCPUs (AMD EPYC), summing to 5.3 min.", "Our DFT code, r²SCAN relaxation in a fixed cell, 4 runs (cell with vacuum): from 26 s (32 atoms, 49 k-points, 6 steps) to 48 s (48 atoms, 35 k-points, 6 steps) on 16 vCPUs (AMD EPYC), summing to 2.6 min.", "Our DFT code, r²SCAN single point, 7 runs: from 17 s (16 atoms, 1,210 k-points) to 48 s (32 atoms, 99 k-points, cell with vacuum) on 16 vCPUs (AMD EPYC), summing to 3.9 min.", "Together these used 3.2 vCPU-hours.", "These runs were for 4 cuts of its faces together."]}}